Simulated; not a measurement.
{"formula": "LuZrF7", "space_group": "P2_1", "property": "effective masses", "method": {"name": "r²SCAN without spin–orbit coupling or phonons, as the bare bands' conductivity masses, averaged over each edge's carriers at 300 K", "program": "The DFT code and BoltzTraP2 26.3.1"}, "notes": ["A carrier's mass is the harmonic mean over directions.", "The distance to the next band is the least at one k-point, among the states within 0.1 eV of the edge.", "A density-of-states mass gives the effective density of states at 300 K, and can lie under the conductivity mass where a band isn't parabolic.", "Spin–orbit coupling on its heavy atoms can change the masses markedly.", "r²SCAN puts lutetium's filled 4f level too high, so it may form the valence top here or mix into it, where a real crystal's doesn't.", "Values are capped at 50 mₑ. A heavier mass is only rough, and the interpolation's noise can make it far too light.", "Coordinates of k are in the reciprocal axes of the conventional cell.", "The remaining notes are on the crystal's structure and ground state.", "r²SCAN puts Lu's filled 4f levels above fluorine's 2p band, so a fluoride's gap can be too narrow in r²SCAN. In our tests two Lu fluorides' gaps lay 1.2 to 1.3 eV under those with Y in place of Lu, against 0.2 to 0.3 in HSE06.", "The gap of a halide in r²SCAN is typically 25 to 35% too narrow, by our tests."], "caution": "Some of these results are doubtful; see the notes after them.", "structure": {"cell": {"a": 5.961, "b": 5.71, "c": 8.135, "beta": 103.2}, "sites": [["Lu", "2a", 0.1502, 0, 0.1864], ["Zr", "2a", 0.3176, 0.9932, 0.7264], ["F", "2a", 0.0317, 0.2875, 0.0157], ["F", "2a", 0.0668, 0.2343, 0.7085], ["F", "2a", 0.1015, 0.7169, 0.711], ["F", "2a", 0.265, -0.0014, 0.4741], ["F", "2a", 0.3647, -0.006, 0.9786], ["F", "2a", 0.4302, 0.2546, 0.2639], ["F", "2a", 0.4267, 0.7329, 0.254]], "relaxed_in": "r²SCAN", "starting_structure": "a calculated one from the Materials Project"}, "values": {"electron_mass_mₑ": 4.2, "electron_masses_by_direction_mₑ": {"along b": 2.8, "along a": 3.0, "normal to the ab plane": "over 50"}, "electron_density_of_states_mass_mₑ": 5.3, "effective_density_of_conduction_states_at_300_K_per_cm3": 3e+20, "conduction_bottom_at": "Γ", "distance_to_the_next_conduction_band_eV": 0.0, "hole_mass_mₑ": 34, "hole_masses_by_direction_mₑ": {"along b": 13, "at 2° from a": "over 50", "at 2° from the normal to the ab plane": "over 50"}, "hole_density_of_states_mass_mₑ": 28, "effective_density_of_valence_states_at_300_K_per_cm3": 3.7e+21, "valence_top_at": "Γ", "distance_to_the_next_valence_band_eV": 0.0}, "ground_state": {"method": "r²SCAN", "program": "dft", "energy_above_hull_meV_per_atom": 18, "magnetic_order": "none"}, "notes_on_the_results": {"notes": ["Electrons, whose edge lies at Γ: 2.78 mₑ along b, 2.96 along a and 67 normal to the ab plane, with a harmonic mean of 4.21. Their density-of-states mass, with all bands and valleys, is 5.26 mₑ. At the edge's own wavevector, the next band lies 0.06 eV higher. Among the states within 0.1 eV of the edge, that vertical distance falls to zero.", "Holes, whose edge lies at Γ: 12.7 mₑ along b, 140 at 2° from a and 680 at 2° from the normal to the ab plane, with a harmonic mean of 34.2. Their density-of-states mass, with all bands and valleys, is 27.9 mₑ. At the edge's own wavevector, the next band lies 0.06 eV lower. Among the states within 0.1 eV of the edge, that vertical distance falls to zero.", "With spin–orbit coupling the valence top is at the zone-boundary point k = (0.5, 0, −0.5), so the holes' masses may differ from these.", "The remaining notes are on the crystal's structure and ground state.", "Another structure of this formula, one built by analogy in space group P2_1/c, lies 5 meV per atom below the crystal."], "on_the_method": {"known_error": "We have no test on bands as narrow as its electrons' and holes', whose masses depend strongly on the functional, and whose real carriers often hop as small polarons."}}, "run_times": {"this_property": ["r²SCAN single point with band energies, 4 runs (18 atoms, 36 k-points): from 35 s (bands at 63 k-points) to 50 s (bands at 320 k-points) on 16 vCPUs (Intel Xeon), summing to 2.8 min.", "r²SCAN single point with band energies (18 atoms, 36 k-points, bands at 1 k-point): 16 s on 4 vCPUs (Intel Xeon).", "BoltzTraP2, band interpolation and Boltzmann transport (18 atoms, 20 bands, 200 irreducible k-points): 6 s on 4 vCPUs (AMD EPYC).", "Together these used 47 vCPU-minutes."]}}